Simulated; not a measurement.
{"material": "MnAs on ZnO(000-1)", "family": "contacts to zinc oxide and gallium oxide", "design": {"semiconductor": "ZnO", "face": "(000-1)", "contact": "MnAs"}, "method": "Our DFT code. The contact is strained by up to 7% to fit the semiconductor's face, in up to eight orientations. For each, the learned potential PET-MAD searches where the two crystals end and how their outer atoms lie. Cells are ranked by its interface energy plus its energy for straining 1 nm of the contact. The lowest four, of those within 0.4 J/m² of the lowest, are relaxed in r²SCAN with PAW at 480 eV. Each alternates semiconductor and contact, with no vacuum and two interfaces, which are searched separately. Unless the face is polar, its barrier is the mean of the two. The electrostatic potential in the semiconductor's middle places the bulk's HSE06 band edges against r²SCAN's Fermi level, and the result is the mean over the cells. A cell's k-mesh is shifted to leave out the zone's centre and its other high-symmetry points, so that r²SCAN's narrow gap holds the Fermi level back less. VASP supplied the edges' small steps from the k-mesh to the true extrema, and the valence edge's rise by spin–orbit coupling.", "check_against_measurements": {"summary": "This method failed its comparison with measurements on such contacts. Against published electron barriers of 28 contacts on ZnO and β-Ga₂O₃, it was 0.57 eV off (root mean square), and 0.28 eV too low on average. The difference between two contacts was 0.75 eV off, which is worse than the 0.25 eV of predicting none, as it makes barriers vary with the metal far more than measured ones do. Compounds and interface energies are unchecked. That comparison came before the search was made to favour stoichiometric faces, and a rerun of most of its cases was still worse than predicting none. The calculated gaps of ZnO and β-Ga₂O₃ are only 2.50 and 4.19 eV, against a measured 3.35 (as quoted in Allen's thesis, University of Canterbury, 2008) and 4.88 (as quoted by Mock et al., Physical Review B 96, 245205, 2017), so hole barriers are probably too low. So these values are this method's, and aren't known to be a real contact's.", "properties": {}}, "no_result": "1 of its 1 cells gave no result, as their electrons didn't reach self-consistency, their distances or energies were impossible, or their runs were lost.", "run_times": ["structure search with the learned potential PET-MAD (105 atoms): 658 s on 16 vCPUs (AMD EPYC)."]}